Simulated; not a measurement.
{"formula": "Ti3AuO", "space_group": "Cmcm", "property": "Bader charges", "method": {"name": "r²SCAN, with Bader's analysis of the density", "program": "our DFT code", "known_error": "In our tests on over 100 crystals, our DFT code's and VASP's mean charges of an element differed by 0.01 e in the median, and by about 0.3 e at most, in perchlorates, where our DFT code's match a calculation with all the electrons."}, "notes": ["Sites are numbered by element in the order of the structure's list, and are given only where an element's atoms differ by 0.05 e or more.", "A Bader charge is not an oxidation state: in a salt it's usually smaller, and in an alloy it also counts how the atoms share the space.", "Our own script averages the atoms' charges, and gives any maximum of the density on a bond between two like atoms of a non-metal or metalloid to those atoms.", "Electrons between the atoms, as in an electride, count as an atom's unless the density has a maximum there.", "The values leave out spin–orbit coupling."], "structure": {"cell": {"a": 3.127, "b": 10.729, "c": 8.395}, "sites": [["Ti", "4c", 0, 0.0363, 0.25], ["Ti", "8f", 0, 0.3768, 0.0431], ["Au", "4c", 0, 0.7487, 0.25], ["O", "4a", 0, 0, 0]], "relaxed_in": "r²SCAN", "starting_structure": "a calculated one from the Open Quantum Materials Database"}, "values": {"mean_charges_e": {"Ti": 1.23, "Au": -2.15, "O": -1.53}, "charges_of_unlike_sites_e": {"Ti1": 1.1, "Ti2": 1.29}, "mean_basin_volumes_Å3": {"Ti": 11.3, "Au": 26.6, "O": 10.1}}, "ground_state": {"method": "r²SCAN", "program": "our DFT code", "energy_above_hull_meV_per_atom": 40, "magnetic_order": "none"}, "notes_on_the_results": {"notes": ["The remaining notes are on the crystal's structure and ground state.", "The crystal lies 40 meV per atom above another structure of this formula, one from OQMD in space group Pm-3m."]}, "run_times": {"this_property": ["Our DFT code, r²SCAN single point with Bader charges (10 atoms, 648 k-points): 27 s on 4 vCPUs (AMD EPYC)."]}}